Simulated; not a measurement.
{"formula": "Ba4SbS2", "space_group": "Cmcm", "property": "Mössbauer parameters", "of": {"nucleus": "121Sb"}, "method": {"name": "r²SCAN+rVV10", "program": "dft", "known_error": "In our tests its isomer shifts missed 16 measured ones by 0.5 mm/s on average, and its quadrupole couplings missed 83 measured ones of various elements, three of them Sb's, by 10% in the median."}, "notes": ["The parameters are for atoms at rest. Velocities are for the γ ray of 37.13 keV. The coupling is eQVzz, for the ground level's tabulated quadrupole moment Q of −543 mb (Stone, IAEA, INDC(NDS)-0833, 2021).", "The hyperfine field rests on the calculated magnetic order, leaves out its orbital and dipolar parts, and isn't given as a value. At Sb in Pd₂MnSb it was 15% too large (Phys. Rev. C 13, OSTI 7362589).", "The isomer shift is against InSb, from the density at the nucleus by a straight line that is fitted to the measured shifts of 16 sites. In our tests that line put InSb itself at +0.47 mm/s, and not at zero. How well it ranks similar crystals hasn't been tested.", "Spin–orbit coupling is left out, which can move the gradients at and beside Sb. In our tests it moved some heavy elements' by next to nothing, and Bi's in Bi₂Se₃ by over half.", "The gradients are those of the magnetic state, whose order, uneven filling of the orbitals or slight distortion can give a site a gradient or an asymmetry that the structure's symmetry forbids.", "The remaining notes are on the crystal's structure and ground state.", "r²SCAN+rVV10 can give a metal moments that are too large, or that the real one lacks, and can choose the wrong order."], "caution": "The crystal's structure or ground state is in some doubt; see the notes after the results.", "values": {"sites": {"Sb": {"isomer_shift_mm_per_s": 1.01, "quadrupole_coupling_mm_per_s": 5.69, "Vzz_1e21_V_per_m2": -13.0, "asymmetry": 0.55, "Vzz_axis": "along a", "contact_hyperfine_field_T": null}}}, "structure": {"cell": {"a": 4.71, "b": 14.916, "c": 15.276}, "sites": [["Ba", "4a", 0, 0, 0], ["Ba", "4c", 0, 0.4435, 0.25], ["Ba", "8f", 0, 0.2686, 0.6209], ["Sb", "4c", 0, 0.1143, 0.25], ["S", "8f", 0, 0.3671, 0.0563]], "relaxed_in": "r²SCAN+rVV10", "starting_structure": "a calculated one from the Alexandria database"}, "ground_state": {"method": "r²SCAN+rVV10", "program": "dft", "energy_above_hull_meV_per_atom": 53, "magnetic_order": "ferromagnetic", "kind_of_order_is_decided_in_this_method": false}, "notes_on_the_results": {"notes": ["At Sb the calculation gives a contact hyperfine field of +5.7 T, counted as positive along the crystal's net spin moment.", "By Löwdin's projections, Sb's valence shell holds 1.54 s and 4.00 p electrons, of which the p orbital along the axis of Vzz holds 1.36 electrons, and the two across it 1.32 each on average. These counts move charge from anions to cations, so they compare only between sites with like neighbours, and to about 0.03 electron. In our tests an imbalance of under 0.2 electron followed the gradient poorly. In a few test crystals an s electron was worth about −19 mm/s of shift, and a p electron +1.", "The remaining notes are on the crystal's structure and ground state.", "The magnetic order is undecided, since a rougher run with opposed spins, which are slight within the atomic spheres, ended near or below parallel spins and wasn't followed up.", "The ground state's bands, in r²SCAN+rVV10, touch or overlap only slightly, and that functional can close a real gap."]}, "run_times": {"this_property": ["r²SCAN+rVV10 single point with electric field gradients, 2 runs (14 atoms, spin-polarised): 76 s (192 k-points) and 1.7 min (450 k-points) on 16 vCPUs (AMD EPYC).", "r²SCAN+rVV10 single point (14 atoms, 192 k-points, spin-polarised): 63 s on 16 vCPUs (AMD EPYC).", "Together these used 64 vCPU-minutes."]}}